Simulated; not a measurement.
{"formula": "Y4Mg5Ag", "space_group": "C2/m", "property": "optical response and colour of a metal", "method": {"name": "r²SCAN", "program": "dft", "known_error": "In our tests on 21 metals, its reflectance near 633 nm missed the measured one by 4 percentage points in the median, but by 19 to 28 in copper, TiN and AuAl₂, and in an earlier test by 38 in VN."}, "notes": ["The spectrum is that of independent particles, without local fields or spin–orbit coupling. The free electrons' damping isn't calculated, but taken as 0.1 eV. The transitions between bands are smeared by 0.1 eV, and their lifetimes, which would smooth peaks and dips, are left out.", "A reflectance is a flat surface's at normal incidence, and the colour is that of its mirror reflection in daylight. They and ε are means over polarisations. The film is free-standing and has that mean ε, and the sunlight is AM1.5G. The sphere is far smaller than the wavelength, and a value for a range is a mean over photon energy.", "The lowest plasmon is taken as the first energy at which ε₁ rises through zero with an ε₂ under 2, or under 5 if that zero is sharp. The strongest peak of energy loss can lie far higher."], "values": {"unscreened_plasma_energy_of_free_electrons_eV": 3.02, "least_unscreened_plasma_energy_over_polarisations_eV": 2.56, "polarisation_of_plasmon_and_onset": "in the direction in which the crystal conducts best", "lowest_plasmon_eV": 4.47, "interband_onset_eV": null, "width_of_clear_window_above_plasmon_eV": 0.0, "reflectance_percent": {"450 nm": 53, "550 nm": 53, "633 nm": 56, "650 nm": 57}, "permittivity_at_633_nm": {"ε1": -4.5, "ε2": 15}, "interband_ε2": {"0.5 eV": 67, "0.75 eV": 45, "1 eV": 26, "1.25 eV": 21, "1.5 eV": 21, "2 eV": 14, "3 eV": 9.7, "5 eV": 5.9}, "plasmonic_quality_−ε1/ε2_at_633_nm": 0.3, "colour_CIELAB": {"L*": 78, "a*": 1, "b*": 1, "C*": 2}, "sunlight_absorbed_by_an_opaque_piece_percent": 40, "daylight_through_a_10_nm_film_percent": 31, "width_of_hyperbolic_range_eV": 0.0, "absorption_of_a_small_sphere_in_water_um2_per_um3": {"400 to 700 nm": 22, "700 to 1350 nm": 6.5}, "mean_interband_ε2_from_800_to_2500_nm": 33}, "structure": {"cell": {"a": 15.661, "b": 5.206, "c": 6.592, "beta": 106.15}, "sites": [["Y", "4i", 0.1887, 0, 0.7935], ["Y", "4i", 0.405, 0, 0.6013], ["Mg", "2a", 0, 0, 0], ["Mg", "4i", 0.1976, 0, 0.2904], ["Mg", "4i", 0.3991, 0, 0.0753], ["Ag", "2c", 0, 0, 0.5]], "relaxed_in": "r²SCAN", "starting_structure": "a calculated one from the Alexandria database"}, "ground_state": {"method": "r²SCAN", "program": "dft", "energy_above_hull_meV_per_atom": 48, "magnetic_order": "none"}, "notes_on_the_results": {"notes": ["The free electrons' plasma energy is 3.02 eV (3.5 nearly perpendicular to the bc plane, 2.9 at 6° from c and 2.6 along b). The plasmon is given for light polarised in the direction in which the crystal conducts best. With the transitions between bands, the lowest plasmon lies at 4.47 eV, where that polarisation's ε₁ rises through zero and ε₂, with the free electrons' part, is 3.8. With such a loss a zero counts only if its width is under a fifth of its energy, and this one's width is 0.85 eV.", "Up to 8 eV, the mean ε₂ of the transitions between bands has a local peak of 6.2 at 5.2 eV. For light polarised in the direction in which the crystal conducts best, the ε₂ of the transitions between bands is already over 1 at 0.3 eV, the lowest energy that is looked at, so no onset is given. It is over 1 at the plasmon, so no clear window, in which it would stay under 1, opens there.", "Between 0.5 and 5 eV, a small sphere of it in water absorbs with its most prominent peak at 4.28 eV, where its cross-section for each volume is 91 μm² per μm³ and ε is −1.9 + 3.9i for the polarisation that absorbs most. The sphere's plasmon needs ε₁ near −3.5 and a small ε₂.", "From 4.48 eV to 4.80 eV, ε₁ is negative for one polarisation and positive for another. But to count as hyperbolic it has to be larger in size than ε₂ in both, and no such range is 0.05 eV wide. Within that stretch it comes nearest at 4.64 eV, where ε is −1.5 + 4.2i at 5° from c and 1.1 + 5.3i nearly perpendicular to the bc plane."]}, "run_times": {"this_property": ["r²SCAN single point with independent-particle optics (10 atoms, 240 k-points, 120-point k-mesh for the optics, 150 bands, k·p interpolation between the k-points): 37 s on 16 vCPUs (AMD EPYC)."]}}